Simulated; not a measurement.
{"title": "A matched pair for the selective deposition of Mo: Mo(CO)₆, with BuPO₃H₂ as the inhibitor, on Mo(110) and on SiO₂", "precursor": "Mo(CO)₆ [hexacarbonylmolybdenum]", "inhibitor": "BuPO₃H₂ [butylphosphonic acid]", "co-reactant": "H₂ [hydrogen]", "series": ["Selective deposition: each precursor, after BuPO₃H₂ [butylphosphonic acid], on two surfaces. The first is bare Mo(110), and the second is amorphous SiO₂ with 4.1 OH per nm²", "Selective deposition: Mo(CO)₆ [hexacarbonylmolybdenum], after each inhibitor, on two surfaces. The first is bare Mo(110), and the second is amorphous SiO₂ with 4.1 OH per nm²"], "method": "Plane-wave PAW DFT, on periodic slabs. Learned potentials quenched any glass and proposed the poses and paths, and r²SCAN+rVV10 refined the lowest, so it gives the structures, bond lengths and charges. The other functionals' energies are single points on those structures, with hybrids only where the slab has a gap. A lower pose or path may exist, and only a few sorts of first reaction were searched. On a layer those were up to three sorts at what is left of the surface, and one attack on the inhibitor.", "known_errors": "Such calculations failed our test of whether they predict a measured selectivity. A kinetic rule, which we fixed beforehand, turned their energies into a call of growth on one surface, on the other, or with no selectivity. It was right for 22 of 50 published cases (44%), where always saying “no selectivity” is right for 25. Of the 25 selective cases it got 6 and had 3 backwards, and it called 9 of the other 25 selective. Where all the functionals agreed it was right for 19 of 38. On 24 further cases it got 11, as does that same guess. This tests the slabs, the energies and that rule together, and says nothing of any one energy's accuracy. The simpler comparisons of rates that are given here weren't tested themselves, and neither they nor the methods' agreement should be read as a forecast of whether or where a film grows. Each surface is one small, ideal patch, which is taken to stay as it is. A rate is that of the most reactive site that was found, however scarce, so a face with few such sites can seem as reactive as one with many. Steps, grain boundaries, dirt, later reactions, the precursor's decomposition in the gas and the growth of nuclei are left out, so a ratio of first steps' rates isn't a film's selectivity. This method's transition states missed our check against measurements: r²SCAN+rVV10 put 18 of 19, mostly of small molecules on silicon and metals, lower against the gas than experiments do, and was off by 0.38 eV on average (76% of their mean size, or 3.7 decades in a rate at 250 °C), and rev-vdW-DF2 by 0.30 eV (59%). A second check judged r²SCAN+rVV10's mean errors by pass marks that we fixed beforehand. Its measurements are mostly of small molecules, and its desorptions mostly of weakly bound ones, near 200 K. The 55 free-energy barriers to desorption from metals were 22% off, mostly too high, which passes, but is no better than guessing one value for all (rev-vdW-DF2 was 30% off, mostly too low, and misses). Without Au and Ag r²SCAN+rVV10's error is 32%, which would miss. The 31 on bare oxides and graphite were 18% off, which passes (rev-vdW-DF2 was 29% off, and misses). The 20 prefactors of desorption were 1.5 decades off, mostly too high, which only just passes, but is no better than guessing one value for all. The 16 free-energy barriers to a first reaction on metals were 26% off, mostly too low, which misses (rev-vdW-DF2 was 26% off, mostly too low, and misses). The 14 free-energy barriers to a layer's decomposition on metals were 51% off, mostly too high, which misses, and is no better than guessing one value for all (rev-vdW-DF2 was 50% off, and misses). The worst was four times too high, in a perfect layer that left its fragments no free site, and 3 more layers gave no value. The 10 chances that a precursor reacts at a collision were 4.2 decades off, too high in 8, which misses, and is no better than guessing one value for all (rev-vdW-DF2 was 4.0 decades off, too high in 8, and misses). About half of those references are our estimates from the dose that saturates a face, whereas the calculation is for its best site. The 12 chances that H₂ or CH₄ reacts at a collision with a metal were 1.6 decades off, too high in 12, which passes (rev-vdW-DF2 was 1.0 decades off, too high in 10, and passes). The 43 full layers' densities were 27% off, which misses. On metals the outcome was right for 42 of 43 molecules that react on heating, and 18 of 27 that leave whole, which misses. Another 5 of its slowest cases hadn't ended. No rate was checked for a precursor of Mo, Ru or Hf, on a native oxide, or for any precursor on a layer. The SiO₂ slab isn't in its lowest form. The values here count from the slab as it was prepared, unless they say otherwise.", "definitions": "Energies are electronic ones, in eV, with no zero-point term. A binding energy, a top and a reaction energy count from the surface and the molecule apart, and are negative where they lie lower. A reaction's top is its highest saddle, or what stands in for one, and its products may lie higher still. Its barrier is that top above the whole molecule's bound state, as it's given. No barrier was searched between that state and the gas or a path's start, so the desorption barrier is taken as the binding's size. A reaction's values are those of the site where its path was followed, and its product may lie lower at another. A table of the fastest reaction's rates takes each method's own fastest at each temperature. But on a layer each reaction's way in from the gas was followed too, and gives the top where it's the harder step. A layer's loss counts from the intact layer, with any co-reactant apart. It's that of one of the better-held molecules, so a weaker one may go sooner, and the last ones later. A method that has no value for it is given r²SCAN+rVV10's in the fates. Those and the uptakes are a freshly dosed layer's, before any co-reactant. A star marks what is bound to the surface, and ·H a molecule or ligand that has taken up a hydrogen.", "rates": {"about": "Rates are by transition-state theory, from each named method's energies on r²SCAN+rVV10's structures, with a value for each temperature. The spread is the range of the methods' logarithms. rev-vdW-DF2 and optB88-vdW are close kin, so their agreement shows little. Gases are ideal, with their translation, rigid rotation, symmetry number and spin. Calculated vibrations are r²SCAN+rVV10's harmonic ones, of the whole molecule and of the surface's light atoms that it engages. A small imaginary one counts as real, and any under 50 cm⁻¹ is raised to that. Vibrations from the clean face are r²SCAN+rVV10's harmonic ones for the same sort of state without the inhibitor, so they leave out any entropy that crowding takes. Estimated vibrations come from a rule of ours, which turns a gas's rigid motions into soft vibrations and is fitted to calculated ones, so their prefactors are only typical ones. On 919 calculated states, most of them outside that fit, it misses the free energy's thermal part by 12% on average (about 13-fold in a rate at 280 °C), and by far more with bulky ligands, so it's shifted to match a like calculated state where there is one. For a bulky precursor that is bonded or reacting on an insulator's layer, that shift instead comes from fits of ours to how tightly its structure is held, made on about 4,000 calculated states. With each face left out in turn, they miss those states' thermal part by 5% on average (about threefold in a rate at 250 °C). They're less sure in the most crowded states, and at a top that is no saddle. On a conductor's layer the same fits are used, and are less sure, since they were made on insulators. They're corrected there by half of their mean miss on the clean face, for that precursor or else for others. Every site is taken to cover 0.2 nm², to match the calculated one, to ignore its neighbours and to trap each molecule that strikes it while it's empty. Desorption follows from that by detailed balance. “At once” marks a constant over kT/h, about 10¹³ s⁻¹, where this theory fails and no spread is given. A reaction's rate is how fast an unreacted site is converted for good, if that were its only reaction. A product can fall back until its by-product leaves, or until a further step uses it up, which is assumed to take a second. Only the time that a site spends unreacted is counted, so a rate can exceed that step's. A layer's group that leaves as a molecule counts as lost only once it's in the gas. An H atom that splits off an arriving molecule on a metal is assumed not to return. The rate includes the wait for a molecule, so it can't exceed the collisions, and methods that all reach that limit may still differ on the barrier. Tunnelling, other conformers and a weakly bound molecule's free gliding are left out, so the spread isn't the whole error. These are single steps on an ideal face, and not rates of growth.", "celsius": [150, 250, 350], "pressures_Pa": {"precursor": 10, "inhibitor": 100, "co-reactant": 100}}, "surfaces": {"Mo(110)": {"is": "bare Mo(110)", "work_function_eV": {"r²SCAN+rVV10": 4.74}}, "SiO₂": {"is": "amorphous SiO₂ with 4.1 OH per nm²", "note": "This is one patch of 1.5 nm² of one glass, whose sites differ from each other and from other patches'. It has strained small rings, and hollows about 5 Å deep.", "slab's_band_edges_from_the_vacuum_eV": {"r²SCAN+rVV10": {"highest_filled": -8.15, "lowest_empty": -1.93}, "HSE06-D3(BJ)": {"highest_filled": -9.09, "lowest_empty": -1.75}}}}, "precursor_on_the_clean_surfaces": {"Mo(110)": {"cell": "1.12 nm², 64 atoms before the gas, 3×3 k-points and 540 eV", "doubts": ["Some of these results are doubtful; see the notes after them."], "whole_molecule": {"held_by": "9 bonds between its C and the face's Mo, 4 bonds between its Mo and the face's Mo and 5 bonds between its O and the face's Mo", "shortest_distances_Å": {"its C to the face's Mo": 2.02, "its Mo to the face's Mo": 2.69, "its O to the face's Mo": 2.12}, "its_most_stretched_bond": "Mo–C, by 22%", "bader_charge_of_the_bound_molecule_e": -3.18, "binding_energy_eV": {"r²SCAN+rVV10": -5.35, "rev-vdW-DF2": -4.77, "optB88-vdW": -4.51, "spread": "0.84 eV (16%)"}, "vibrations": "calculated", "desorption": {"log10_prefactor_per_second_at_250_C": 20.0, "log10_rate_constant_per_second": {"r²SCAN+rVV10": [-44.3, -32.0, -23.7], "rev-vdW-DF2": [-37.4, -26.4, -19.0], "optB88-vdW": [-34.3, -23.9, -16.9], "spread": [10.0, 8.1, 6.8]}}}, "fastest_reaction_by_r²SCAN+rVV10_at_250_C": {"equation": "Mo(CO)₆ → Mo(CO)₅* + CO*", "doubts": ["Some of these results are doubtful; see the notes after them."], "sort": "scission of its Mo–CO bond", "lengths_at_its_top_Å": {"Mo–C, parting": 2.7}, "bader_charge_of_the_gas's_atoms_at_its_end_e": -3.06, "reaction_energy_eV": {"r²SCAN+rVV10": -5.92, "rev-vdW-DF2": -5.3, "optB88-vdW": -5.03, "spread": "0.89 eV (15%)"}, "vibrations": "calculated", "log10_prefactor_per_second_at_250_C": 12.5, "notes_on_the_results": {"doubts": ["One of its bonds parts where no saddle was located, so its saddle is that of another stage.", "Its reaction energy is that of a lower form of the product, to which no way was calculated."]}}, "notes_on_the_results": {"doubts": ["The bound molecule has a bond far longer than in the gas (Mo–C, by 22%), so it's only loosely called whole."]}}, "SiO₂": {"cell": "1.45 nm², 101 atoms before the gas, 1×1 k-points and 540 eV", "whole_molecule": {"held_by": "2 hydrogen bonds between its O and the face's H", "shortest_distances_Å": {"its O to the face's H": 1.9}, "bader_charge_of_the_bound_molecule_e": 0.0, "binding_energy_eV": {"r²SCAN+rVV10": -0.76, "rev-vdW-DF2": -0.64, "optB88-vdW": -0.95, "HSE06-D3(BJ)": -0.89, "ωB97M-V": -0.78, "spread": "0.31 eV (41%)"}, "vibrations": "calculated", "desorption": {"log10_prefactor_per_second_at_250_C": 17.6, "log10_rate_constant_per_second": {"r²SCAN+rVV10": [9.9, 11.4, 12.3], "rev-vdW-DF2": [11.3, 12.5, "at once"], "optB88-vdW": [7.5, 9.5, 10.8], "HSE06-D3(BJ)": [8.3, 10.1, 11.3], "ωB97M-V": [9.6, 11.1, 12.2], "spread": [3.8, 3.0, null]}}}, "fastest_reaction_by_r²SCAN+rVV10_at_250_C": {"equation": "Mo(CO)₆ → Mo(CO)₅* + CO", "sort": "loss of its CO to the gas", "lengths_at_its_top_Å": {"Mo–C, parting": 3.02, "Mo–O, forming": 2.88}, "reaction_energy_with_the_by_product_in_the_gas_eV": {"r²SCAN+rVV10": 0.25, "rev-vdW-DF2": 0.41, "optB88-vdW": 0.06, "HSE06-D3(BJ)": 0.16, "ωB97M-V": 0.05, "spread": "0.36 eV (144%)"}, "desorption_barrier_of_the_by_product_eV": {"r²SCAN+rVV10": 0.11, "rev-vdW-DF2": 0.09, "optB88-vdW": 0.14, "HSE06-D3(BJ)": 0.12, "ωB97M-V": 0.11, "spread": "0.05 eV (45%)"}, "vibrations": "calculated", "log10_prefactor_per_second_at_250_C": 13.3}}}, "inhibitor_on_the_clean_surfaces": {"Mo(110)": {"cell": "1.12 nm², 64 atoms before the gas, 3×3 k-points and 540 eV", "whole_molecule": {"held_by": "2 bonds between its O and the face's Mo", "shortest_distances_Å": {"its O to the face's Mo": 2.25}, "its_most_stretched_bond": "P–O, by 4%", "bader_charge_of_the_bound_molecule_e": -0.18, "binding_energy_eV": {"r²SCAN+rVV10": -2.02, "rev-vdW-DF2": -1.75, "optB88-vdW": -1.84, "spread": "0.27 eV (13%)"}, "vibrations": "calculated", "desorption": {"log10_prefactor_per_second_at_250_C": 19.0, "log10_rate_constant_per_second": {"r²SCAN+rVV10": [-4.9, -0.3, 2.8], "rev-vdW-DF2": [-1.8, 2.2, 4.9], "optB88-vdW": [-2.9, 1.3, 4.2], "spread": [3.1, 2.5, 2.1]}}}, "fastest_reaction_by_r²SCAN+rVV10_at_250_C": {"equation": "BuPO₃H₂ → O₂P(OH)Bu* + H*, by O–H scission", "doubts": ["Some of these results are doubtful; see the notes after them."], "sort": "scission of its O–H bond", "lengths_at_its_top_Å": {"O–H, parting": 1.22}, "bader_charge_of_the_gas's_atoms_at_its_end_e": -1.27, "reaction_energy_eV": {"r²SCAN+rVV10": -3.9, "rev-vdW-DF2": -3.47, "optB88-vdW": -3.57, "spread": "0.43 eV (11%)"}, "vibrations": "calculated", "log10_prefactor_per_second_at_250_C": 12.9, "notes_on_the_results": {"doubts": ["Its reaction energy is that of a lower form of the product, to which no way was calculated."]}}, "other_reactions": [{"equation": "BuPO₃H₂ → C₄H₁₀O₃P* + H*, by C–H scission", "doubts": ["Some of these results are doubtful; see the notes after them."], "r²SCAN+rVV10": {"reaction_energy_eV": -2.58}, "notes_on_the_results": {"doubts": ["Its reaction energy is that of a lower form of the product, to which no way was calculated."]}}, {"equation": "BuPO₃H₂ → PC₄H₁₁O₂* + O*", "doubts": ["Some of these results are doubtful; see the notes after them."], "r²SCAN+rVV10": {"reaction_energy_eV": -3.51}, "notes_on_the_results": {"doubts": ["Its reaction energy is that of a lower form of the product, to which no way was calculated."]}}]}, "SiO₂": {"cell": "1.45 nm², 101 atoms before the gas, 1×1 k-points and 540 eV", "whole_molecule": {"held_by": "2 hydrogen bonds between its O and the face's H and 2 hydrogen bonds between its H and the face's O", "shortest_distances_Å": {"its O to the face's H": 1.61, "its H to the face's O": 1.77}, "bader_charge_of_the_bound_molecule_e": 0.02, "binding_energy_eV": {"r²SCAN+rVV10": -1.62, "rev-vdW-DF2": -1.52, "optB88-vdW": -1.73, "HSE06-D3(BJ)": -1.7, "ωB97M-V": -1.57, "spread": "0.21 eV (13%)"}, "vibrations": "calculated", "desorption": {"log10_prefactor_per_second_at_250_C": 20.7, "log10_rate_constant_per_second": {"r²SCAN+rVV10": [2.3, 5.8, 8.2], "rev-vdW-DF2": [3.5, 6.8, 9.0], "optB88-vdW": [1.0, 4.8, 7.3], "HSE06-D3(BJ)": [1.3, 5.0, 7.5], "ωB97M-V": [2.9, 6.3, 8.6], "spread": [2.5, 2.0, 1.7]}}}, "fastest_reaction_by_r²SCAN+rVV10_at_250_C": {"equation": "OH* + BuPO₃H₂ → O₂P(OH)Bu* + H₂O", "sort": "condensation of its O–H with the face's O–H group", "lengths_at_its_top_Å": {"O–H, parting": 1.57, "Si–O, parting": 2.0, "H–O, forming": 1.0, "Si–O, forming": 1.71}, "reaction_energy_with_the_by_product_in_the_gas_eV": {"r²SCAN+rVV10": -0.85, "rev-vdW-DF2": -0.8, "optB88-vdW": -0.96, "HSE06-D3(BJ)": -0.97, "ωB97M-V": -0.88, "spread": "0.17 eV (20%)"}, "the_same_with_the_product_settled_to_a_lower_form_which_the_rates_do_not_use_eV": {"r²SCAN+rVV10": -1.06, "rev-vdW-DF2": -1.01, "optB88-vdW": -1.19, "HSE06-D3(BJ)": -1.18, "ωB97M-V": -1.04, "spread": "0.18 eV (17%)"}, "desorption_barrier_of_the_by_product_eV": {"r²SCAN+rVV10": 0.46, "rev-vdW-DF2": 0.36, "optB88-vdW": 0.41, "HSE06-D3(BJ)": 0.38, "ωB97M-V": 0.41, "spread": "0.10 eV (22%)"}, "vibrations": "calculated", "log10_prefactor_per_second_at_250_C": 12.1}, "other_reactions": [{"equation": "BuPO₃H₂ → O₂P(OH)Bu* + H*, by O–H scission, opening one of the face's Si–O bonds", "doubts": ["Some of these results are doubtful; see the notes after them."], "r²SCAN+rVV10": {"reaction_energy_eV": -1.45}, "notes_on_the_results": {"doubts": ["At 250 °C its product mostly falls back.", "Its top has no imaginary vibration among the atoms that were moved, so it's very flat, or needs more of the face to move.", "Its reaction energy is that of a lower form of the product, to which no way was calculated."]}}]}}, "inhibitor_layers": {"Mo(110)": {"form": "a layer of PC₄H₁₀O₃ from BuPO₃H₂, held by O–Mo bonds (BuPO₃H₂ → PC₄H₁₀O₃* + ½ H₂)", "doubts": ["Some of these results are doubtful; see the notes after them."], "height_Å": 8.9, "bonds_to_the_face": {"O–Mo": {"for_each_molecule": 2.8, "mean_Å": 2.26}}, "share_of_the_face_hidden_from_above": 1.0, "widest_opening_from_above_Å": 0.0, "widest_opening_with_one_missing_Å": 0.2, "energy_of_adding_the_first_eV": {"r²SCAN+rVV10": -3.11, "rev-vdW-DF2": -2.81, "optB88-vdW": -2.94, "spread": "0.30 eV (10%)"}, "loss_by_heat": {"equation": "2 PC₄H₁₀O₃* → PC₄H₁₀O₂* + PC₄H₉O₃* + HO*", "doubts": ["An acid's layer on a metal may also decompose by C–H scission, which wasn't searched, and so may go far sooner than this.", "Some of these results are doubtful; see the notes after them."], "reaction_energy_eV": {"r²SCAN+rVV10": 0.24, "rev-vdW-DF2": 0.19, "optB88-vdW": 0.3, "spread": "0.11 eV (46%)"}, "vibrations": "calculated and estimated", "notes_on_the_results": {"doubts": ["In 2 PC₄H₁₀O₃* → PC₄H₁₀O₂* + PC₄H₉O₃* + HO* nothing was followed to the gas. Its products lie where the path ended, which may be far above their lowest places. So the molecule may decompose nearly as fast as it crosses that top.", "No result was reached for P–C scission, which might be fast."]}}, "loss_by_H₂": {"equation": "C₄H₁₀O₃P* + H₂ → BuPO₃H₂ + H*", "doubts": ["Some of these results are doubtful; see the notes after them."], "vibrations": "calculated", "notes_on_the_results": {"doubts": ["Another proposed path, which might be lower, came to nothing in DFT.", "A stretch of its way has no located saddle, and a higher one may lie there.", "This is of H₂'s binding. No bound state of the whole molecule was found.", "The layer is crowded, in that its weakest molecule gains 1.9 eV less than a lone one in r²SCAN+rVV10. Any one molecule's loss can relieve that, so a fast loss may only thin the layer."]}}, "notes_on_the_results": {"doubts": ["The program warned of the cell with 10 molecules (density in vacuum)."]}}, "SiO₂": {"form": "a layer of PC₄H₁₀O₃ from BuPO₃H₂, held by O–Si bonds, in place of some of the face's OH (BuPO₃H₂ + OH* → PC₄H₁₀O₃* + H₂O)", "molecules_in_the_cell": 5, "molecules_per_nm2": 3.4, "height_Å": 6.0, "bonds_to_the_face": {"O–Si": {"for_each_molecule": 1.0, "mean_Å": 1.62}}, "hydrogen_bonds": {"the face's O–H to its O": {"for_each_molecule": 0.2, "mean_Å": 1.59}, "its O–H to the face's O": {"for_each_molecule": 0.2, "mean_Å": 1.89}}, "share_of_the_face_hidden_from_above": 0.88, "widest_opening_from_above_Å": 2.2, "widest_opening_with_one_missing_Å": 2.9, "face's_protons_left_in_the_cell": {"O–H": 1}, "energy_of_adding_the_first_eV": {"r²SCAN+rVV10": -1.03, "rev-vdW-DF2": -1.0, "optB88-vdW": -1.17, "HSE06-D3(BJ)": -1.16, "ωB97M-V": -1.01, "spread": "0.17 eV (17%)"}, "loss_by_heat": {"equation": "C₄H₁₀O₃P* + H* → BuPO₃H₂", "doubts": ["Some of these results are doubtful; see the notes after them."], "note": "In r²SCAN+rVV10 its top is crossed far faster than this, and the rate is set by the escape of what leaves.", "reaction_energy_with_the_by_product_in_the_gas_eV": {"r²SCAN+rVV10": 3.76, "rev-vdW-DF2": 3.46, "optB88-vdW": 3.73, "HSE06-D3(BJ)": 3.72, "ωB97M-V": 3.72, "spread": "0.30 eV (8%)"}, "vibrations": "calculated", "notes_on_the_results": {"doubts": ["The layer is crowded, in that its weakest molecule gains 0.4 eV less than a lone one in r²SCAN+rVV10. Any one molecule's loss can relieve that, so a fast loss may only thin the layer.", "At the end of the path of C₄H₁₀O₃P* + H* → BuPO₃H₂, what should leave has given a proton away, and is still bonded to the face's Si. So that state isn't the equation's products, and no energy is given for those on the surface."]}}, "loss_by_H₂": {"equation": "C₄H₁₀O₃P* + H₂ → BuPO₃H₂ + H*", "doubts": ["Some of these results are doubtful; see the notes after them."], "vibrations": "calculated", "notes_on_the_results": {"doubts": ["The layer is crowded, in that its weakest molecule gains 0.4 eV less than a lone one in r²SCAN+rVV10. Any one molecule's loss can relieve that, so a fast loss may only thin the layer."]}}}}, "precursor_on_a_full_layer": {"Mo(110)": {"note": "These take the layer as given, though r²SCAN+rVV10 doesn't show it to stay at 350 °C.", "cell": "1.54 nm², with 250 atoms in the slab and its layer, 2×2 k-points and a cutoff of 540 eV", "whole_molecule": {"held_by": "no bond or hydrogen bond, going by distances", "shortest_distances_Å": {"its O to an inhibitor's H": 2.59}, "height_of_its_Mo_above_the_undisturbed_layer's_highest_heavy_atom_Å": 3.9, "bader_charge_of_the_bound_molecule_e": -0.09, "binding_energy_eV": {"r²SCAN+rVV10": -0.38, "rev-vdW-DF2": -0.29, "optB88-vdW": -0.46, "spread": "0.17 eV (45%)"}, "vibrations": "estimated", "desorption": {"log10_rate_constant_per_second": {"r²SCAN+rVV10": ["at once", "at once", "at once"], "rev-vdW-DF2": ["at once", "at once", "at once"], "optB88-vdW": [12.2, "at once", "at once"]}}}}, "SiO₂": {"cell": "1.45 nm², with 181 atoms in the slab and its layer, 1×1 k-points and a cutoff of 540 eV", "whole_molecule": {"held_by": "no bond or hydrogen bond, going by distances", "shortest_distances_Å": {"its O to an inhibitor's H": 2.49}, "height_of_its_Mo_above_the_undisturbed_layer's_highest_heavy_atom_Å": -1.1, "bader_charge_of_the_bound_molecule_e": -0.03, "binding_energy_eV": {"r²SCAN+rVV10": -0.82, "rev-vdW-DF2": -0.65, "optB88-vdW": -1.02, "HSE06-D3(BJ)": -0.82, "ωB97M-V": -0.89, "spread": "0.37 eV (45%)"}, "vibrations": "estimated", "desorption": {"log10_prefactor_per_second_at_250_C": 16.4, "log10_rate_constant_per_second": {"r²SCAN+rVV10": [9.3, 10.7, 11.6], "rev-vdW-DF2": [11.3, 12.3, 12.9], "optB88-vdW": [6.9, 8.7, 10.0], "HSE06-D3(BJ)": [9.3, 10.7, 11.6], "ωB97M-V": [8.4, 10.0, 11.0], "spread": [4.4, 3.6, 2.9]}}}}}, "precursor_on_a_layer_with_one_molecule_missing": {"Mo(110)": {"note": "These take the layer as given, though r²SCAN+rVV10 doesn't show it to stay at 350 °C.", "cell": "1.54 nm², with 232 atoms in the slab and its layer, 2×2 k-points and a cutoff of 540 eV", "whole_molecule": {"held_by": "no bond or hydrogen bond, going by distances", "shortest_distances_Å": {"its O to an inhibitor's H": 2.41}, "height_of_its_Mo_above_the_undisturbed_layer's_highest_heavy_atom_Å": 2.6, "bader_charge_of_the_bound_molecule_e": -0.14, "binding_energy_eV": {"r²SCAN+rVV10": -0.44, "rev-vdW-DF2": -0.35, "optB88-vdW": -0.59, "spread": "0.24 eV (55%)"}, "vibrations": "estimated", "desorption": {"log10_rate_constant_per_second": {"r²SCAN+rVV10": [12.5, "at once", "at once"], "rev-vdW-DF2": ["at once", "at once", "at once"], "optB88-vdW": [10.7, 11.8, 12.5]}}}, "notes_on_the_results": {"doubts": ["The search met a form of the layer that lies 0.32 eV below the one that it was given, and its energies count from that."]}}, "SiO₂": {"cell": "1.45 nm², with 165 atoms in the slab and its layer, 1×1 k-points and a cutoff of 540 eV", "whole_molecule": {"held_by": "no bond or hydrogen bond, going by distances", "shortest_distances_Å": {"its C to an inhibitor's O": 2.92}, "height_of_its_Mo_above_the_undisturbed_layer's_highest_heavy_atom_Å": -1.7, "bader_charge_of_the_bound_molecule_e": -0.02, "binding_energy_eV": {"r²SCAN+rVV10": -0.86, "rev-vdW-DF2": -0.77, "optB88-vdW": -1.26, "HSE06-D3(BJ)": -0.9, "ωB97M-V": -0.99, "spread": "0.49 eV (57%)"}, "vibrations": "estimated", "desorption": {"log10_prefactor_per_second_at_250_C": 16.4, "log10_rate_constant_per_second": {"r²SCAN+rVV10": [7.5, 9.2, 10.4], "rev-vdW-DF2": [8.6, 10.1, 11.1], "optB88-vdW": [2.8, 5.4, 7.2], "HSE06-D3(BJ)": [7.0, 8.8, 10.0], "ωB97M-V": [5.9, 7.9, 9.3], "spread": [5.8, 4.7, 3.9]}}}}}, "comparison": {"about": "These are calculated steps on ideal slabs, and no forecast of whether or where a film grows, even where the methods agree. A rule that we built on such steps called 22 of 50 published cases of selective deposition rightly (44%), where always saying “no selectivity” gets 25. What follows comes from the same states as the rates above. The precursor's uptake is how often an empty site gains it for at least a second. Where the bound molecule stays that long, every collision is assumed to count, less any that a calculated saddle before that state turns back. Otherwise it's the collisions times the chance of its likeliest reaction that leaves its central atom there. It has a range where a product can fall back or carry that atom off, or where the whole molecule, if it ignored its neighbours, would fill most sites but leaves within a second, as the further step that uses that state up takes a second or no time. Where r²SCAN+rVV10 has a by-product leave within that second, its calculated exit is the further step, and gives no range. By our own criterion the inhibitor stays where a lone molecule takes the layer's form within 100 s at 100 Pa, and then can't return to the gas within a second. A form that loses an H to a metal, or an acidic one to a bare metallic nitride's N or a metal's adsorbed O (whose hop to the metal is assumed), stays instead unless it's over 0.2 eV uphill in free energy, with that H adsorbed or gone as H₂ at 0.1 Pa, and always where we lack the H's energy. The layer is then taken to be complete, unless heat removes one of its molecules, or takes one over the top of a scission on a metal (other than a β hydrogen's), within a second, which may only thin it, and the precursor then has no rate. Nor has it where a form that wouldn't last crosses such a top, or loses one of two fragments other than H, sooner than it returns to the gas. Otherwise, where no form stays the surface is taken to be clean, though a few molecules may still break there, and where only another form does, whose layer wasn't calculated, the precursor has no rate. A layer is full by our own cut-off on what a further molecule gains, and a missing molecule's site is as it was before the inhibitor came. Further bonds, cross-links and reactions of a molecule's leftover ligands are left out, and only a few sorts of loss were searched. A form that has given off a by-product is assumed not to return, though on a hydroxylated oxide it might, by taking a neighbouring OH's proton.", "the_inhibitor's_fate": {"Mo(110)": {"note": "These leave out a possible way of decomposing, which wasn't searched.", "r²SCAN+rVV10": ["stays", "stays", "thins or decomposes"], "rev-vdW-DF2": ["stays", "stays but may not fill its layer", "thins or decomposes"], "optB88-vdW": ["stays", "stays", "thins or decomposes"]}, "SiO₂": {"r²SCAN+rVV10": ["stays", "stays", "stays"], "rev-vdW-DF2": ["stays", "stays", "stays"], "optB88-vdW": ["stays", "stays", "stays"], "HSE06-D3(BJ)": ["stays", "stays", "stays"], "ωB97M-V": ["stays", "stays", "stays"]}}, "log10_of_the_precursor's_uptake_on_Mo(110)_over_that_on_SiO₂": {"without the inhibitor": {"r²SCAN+rVV10": [9.9, 8.8, 8.1], "rev-vdW-DF2": [11.6, 10.3, 9.3], "optB88-vdW": [7.1, 6.6, 6.2], "spread": [4.5, 3.7, 3.1]}}, "at_250_C": {"the inhibitor": "By r²SCAN+rVV10, on Mo(110) the inhibitor stays, and on SiO₂ it stays. On Mo(110) heat breaks up a better-held molecule of the layer in very roughly 10^2 s (2 PC₄H₁₀O₃* → PC₄H₁₀O₂* + PC₄H₉O₃* + HO*, +0.2 eV), though its fragments may rejoin. What that leaves can differ from the calculated gap. On Mo(110) the layer may decompose far sooner than calculated, by a scission that wasn't searched. The film's own surface is like Mo(110), so in this model further doses of the inhibitor would fare on the film as they do there.", "without the inhibitor": "By r²SCAN+rVV10, on Mo(110) the precursor binds by 5.4 eV and stays, and is assumed to be taken up at every collision, which is an upper limit, as any barrier on its way in is left out. On Mo(110) its bound state already has a bond far longer than in the gas, and so is partly reacted. On SiO₂ the precursor is taken up by reacting (Mo(CO)₆ → Mo(CO)₅* + CO), at about 10^-5 s⁻¹. Its calculated uptake is at least tenfold faster on Mo(110) by all 3 methods."}}, "run_times": {"about": "Measured hours of all the calculations that this pair draws on, most of which other records share. A card is a GPU.", "programs": ["dft", "dft", "PET-MAD-S 1.6.0", "dft-python", "simple-dftd3 1.7"], "r²SCAN+rVV10": {"core_hours": 2511.78, "card_hours": 0.6}, "rev-vdW-DF2": {"core_hours": 245.09}, "optB88-vdW": {"core_hours": 304.55}, "HSE06-D3(BJ)": {"core_hours": 41.8, "card_hours": 0.21}, "ωB97M-V": {"core_hours": 45.03, "card_hours": 0.44}, "searches, and other runs": {"core_hours": 1305.76, "card_hours": 0.27}}}